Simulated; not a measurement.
{"molecule": "WCl2(NH2)", "what": "The cross section and rate for the ionisation of amidodichlorotungsten by electrons, with its polarisability, in the gas", "formula": "H2Cl2NW", "ligands": {"NH2": "amido"}, "about": "Each species is calculated as one molecule in vacuum, in its lowest form found. Molecules are chosen to fill series, and some have never been made.", "series": ["The ions of MCl2(NH2), in the gas", "The ions of WCl2X, in the gas", "The ions of WClₙ(NH2), in the gas", "The ions of WCl₃₋ₙ(NH2)ₙ, in the gas"], "method": {"structure": "The lowest form found of the neutral, a quartet, from starts that the learned potential OrbMol-v2 proposed. It was relaxed in ωB97X-D3(BJ), in PySCF.", "cross_section": "The binary-encounter-Bethe (BEB) model of Kim and Rudd (Phys. Rev. A 50, 3954), a formula with no fitted constant, on the binding and kinetic energies of Hartree–Fock orbitals from PySCF 2.15.1. Those are in def2-TZVP. The level with the largest share (93%) of the orbital that ωB97X-D3(BJ)'s ion lacks is moved to ωB97M-V's vertical ionisation energy, as is any that lies above that, and the others keep Hartree–Fock's energies, which are often too deep. The rates depend strongly on those levels, so they're rougher than the peak. It's the total over all the ions that a collision gives, but leaves out excitation followed by autoionisation. Orbitals of like energies are listed together. Atoms beyond Ne have that basis uncontracted, and SBKJC core potentials, after Huo and Kim (Chem. Phys. Lett. 319, 576). Ionisation from those cores is left out.", "on_G₀W₀'s_levels": "The same sum, on ωB97X-D3(BJ)'s orbitals in that basis, with their binding energies from PySCF's G₀W₀ (density-fitted, by analytic continuation), and with no level moved. Each estimates a band of the photoelectron spectrum, without spin–orbit coupling, though beyond about 20 eV a real band often breaks up into satellites. Levels that DFT puts deeper than 40 eV only keep DFT's energies, and are marked so. A level's make-up is Löwdin's, in the free atoms' orbitals. Each spin has levels of its own, which only roughly stand for the ion's multiplets.", "dipole_and_polarisability": "ωB97M-V without its VV10 term, in PySCF, with all electrons in x2c-TZVPPall and diffuse functions. The polarisability is the electronic part alone, from the dipole in small static fields."}, "checks_against_measurements": ["On 1 measured peak cross section of a transition metal's compound, BEB on Hartree–Fock's levels is off by 0.30 Å² (2.0%), but that is too few to judge. BEB on G₀W₀'s levels is off by 9.7%.", "The rates, and the cross sections away from the peak, aren't checked.", "On 23 measured first photoelectron bands of transition metals' compounds (mostly closed shells), G₀W₀ is off by a mean of 0.25 eV (2.6%) and at most 0.7 eV, which passes the limit of 5% that was set beforehand. Their deeper levels aren't checked.", "On 16 measured polarisabilities (of hydrides, halides, three metallocenes and OsO4), ωB97M-V is off by a mean of 0.31 Å³ (3.6%), which passes the limit of 6% that was set beforehand, as do its trends. It had no case like this one, so this counts as unchecked."], "vertical_ionisation_energy_eV": {"ωB97M-V": 8.03, "PBE0-D3(BJ)": 7.98, "r²SCAN-D4": 7.81, "B2GP-PLYP-D3(BJ)": 7.87, "CCSD(T)": 7.95}, "Hartree–Fock_orbitals_[binding_eV,kinetic_eV,electrons]": [[9.7, 42.5, 1, "moved to the ionisation energy"], [10.5, 44.7, 1], [10.6, 35.7, 1], [11.3, 34.3, 1], [12.0, 33.4, 1], [12.6, 22.3, 2], [12.7, 23.7, 2], [12.8, 28.0, 1], [12.9, 22.7, 1], [13.3, 25.6, 1], [14.1, 28.2, 3], [14.5, 26.2, 2], [16.4, 42.2, 2], [18.7, 35.3, 2], [29.0, 15.8, 4], [31.1, 50.7, 2], [50.8, 51.5, 1], [52.9, 49.8, 2], [56.4, 49.3, 2], [57.6, 48.7, 1], [93.1, 37.0, 1], [96.3, 36.2, 1], [423.8, 601.9, 2]], "BEB_cross_section_Å²": {"10 eV": 0.185, "12 eV": 0.541, "15 eV": 2.1, "20 eV": 5.35, "30 eV": 9.55, "50 eV": 12.8, "70 eV": 13.5, "100 eV": 13.0, "200 eV": 10.3, "500 eV": 5.99, "1000 eV": 3.63}, "its_peak": {"eV": 72, "Å²": 13.5}, "BEB_rate_coefficient_for_Maxwellian_electrons_m³_per_s": {"kT = 2 eV": {"value": 3.9e-16, "with_the_methods'_highest_and_lowest_ionisation_energies": [3.9e-16, 4.2e-16]}, "kT = 3 eV": {"value": 3e-15, "with_the_methods'_highest_and_lowest_ionisation_energies": [3e-15, 3.1e-15]}, "kT = 5 eV": {"value": 1.9e-14, "with_the_methods'_highest_and_lowest_ionisation_energies": [1.9e-14, 1.9e-14]}, "kT = 10 eV": {"value": 9.7e-14, "with_the_methods'_highest_and_lowest_ionisation_energies": [9.7e-14, 9.8e-14]}}, "on_G₀W₀'s_levels": {"G₀W₀_levels_[binding_eV,kinetic_eV,electrons,make-up]": [[7.9, 44.0, 1, "67% W 5d, 31% Cl 3p"], [8.5, 45.4, 1, "81% W 5d"], [9.1, 34.9, 1, "73% W 5d, 25% W 6s"], [10.9, 35.4, 2, "59% N 2p, 38% Cl 3p"], [11.8, 22.6, 2, "92% Cl 3p"], [11.9, 26.0, 2, "81% Cl 3p"], [12.1, 23.6, 3, "89% Cl 3p"], [12.6, 25.7, 1, "69% Cl 3p, 31% W 5d"], [13.0, 28.7, 1, "65% Cl 3p, 22% W 5d"], [13.3, 27.9, 2, "68% Cl 3p"], [13.7, 26.8, 1, "73% Cl 3p"], [15.0, 42.6, 2, "63% N 2p"], [17.4, 36.1, 2, "65% N 2p, 30% H 1s"], [24.4, 15.9, 4, "91% Cl 3s"], [27.0, 51.4, 2, "62% N 2s, 28% H 1s"], [47.2, 50.9, 1, "100% W 5p", "DFT's"], [48.7, 49.8, 2, "98% W 5p", "DFT's"], [50.2, 49.6, 3, "98% W 5p", "DFT's"], [85.0, 37.2, 2, "98% W 5s", "DFT's"], [392.7, 601.4, 2, "100% N 1s", "DFT's"]], "BEB_cross_section_Å²": {"8 eV": 0.00583, "10 eV": 0.389, "12 eV": 1.03, "15 eV": 3.35, "20 eV": 7.1, "30 eV": 11.8, "50 eV": 15.2, "70 eV": 15.7, "100 eV": 15.0, "200 eV": 11.6, "500 eV": 6.73, "1000 eV": 4.05}, "its_peak": {"eV": 68, "Å²": 15.7}, "BEB_rate_coefficient_for_Maxwellian_electrons_m³_per_s": {"kT = 2 eV": 6.6e-16, "kT = 3 eV": 4.6e-15, "kT = 5 eV": 2.6e-14, "kT = 10 eV": 1.2e-13}, "agreement": "Its first level, at 7.93 eV, is 2% below ωB97M-V's vertical ionisation energy without its spin–orbit shift. Its peak is 16% above that on Hartree–Fock's levels, and its rate at kT = 3 eV is 53% above theirs."}, "in_ωB97M-V": {"dipole_moment_D": 3.2, "mean_polarisability_Å³": 11.9}, "atoms_in_ωB97X-D3(BJ)_Å": "W 0.000 0.000 0.000; Cl 0.643 -2.134 -0.477; Cl -0.670 1.532 -1.550; N 0.025 0.546 1.837; H 0.823 0.961 2.301; H -0.757 0.456 2.473", "run_times": ["ωB97X-D3(BJ) relaxations of a neutral species, with its vibrations, and its single points in four functionals and with spin–orbit coupling, and its ions at that structure, its Hartree–Fock orbitals and its dipole in small fields, in PySCF (6 atoms): 1,736 s on 4 vCPUs (AMD EPYC).", "ωB97X-D3(BJ) single points of a neutral and its cation, with the neutral's Hartree–Fock orbitals and G0W0 levels, in PySCF (6 atoms): 49 s on 4 vCPUs (AMD EPYC)."]}